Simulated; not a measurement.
{"formula": "Ba2NiAuAs2", "space_group": "P-6m2", "property": "orbital make-up of the electronic states", "method": {"name": "r²SCAN+rVV10, with Löwdin's projections of the states", "program": "our DFT code", "known_error": "In our tests on 61 crystals, our DFT code and VASP agreed within 0.05 eV on a centre and 1 point on a share nine times in ten, but another choice of orbitals often changes a share by 10 to 60% of itself, and typically moves a centre by 0.1 eV, or by 0.3 for an early metal's d and 0.7 for a metal's p."}, "notes": ["Our DFT code projects the states on free atoms' orbitals, made orthogonal by Löwdin's method, and our own script averages over energy, so counts and shares are approximate.", "A shell's centre is the mean energy of the middle 80% of its filled states, over all its element's atoms, and its marks are the means around their 10% and 90% points. Its count includes its share of the bonds, so a formally empty shell has one too.", "Energies are from the Fermi level, and states are counted down to −12 eV, or −17 for Ba 5p, As 4s and As 4p. A shell may have gaps between its marks, so its centre is a mean and needn't be a level. Weight in a distant band can pull a mark far out, and the centre too.", "Densities of states are of both spins, and are converged to about 5%, except beside narrow peaks and in dips. Those at the Fermi level are averaged over about 0.1 eV, so beside a steep edge they take in its tail.", "The rest of the states lies in shells that aren't named, such as most elements' outer s, or in no orbital, as between the atoms. Most metals' empty p shells aren't projected on, so their neighbours' counts and shares take in part of that weight.", "The empty d shell of Ba is projected on for the shares, and not for the counts.", "The d shell of Ba is wide enough to take in part of the neighbours' states, so its weight at the Fermi level can be too high.", "These states are calculated without spin–orbit coupling, which would split Au 5d and Ba 5p."], "structure": {"cell": {"a": 4.342, "c": 9.388}, "sites": [["Ba", "2g", 0, 0, 0.2383], ["Ni", "1c", "1/3", "2/3", 0], ["Au", "1f", "2/3", "1/3", 0.5], ["As", "1d", "1/3", "2/3", 0.5], ["As", "1e", "2/3", "1/3", 0]], "relaxed_in": "r²SCAN+rVV10", "starting_structure": "a calculated one from the Open Quantum Materials Database"}, "values": {"filled_shells": {"Ba 5p": {"electrons_per_atom": 6.0, "centre_eV": -13.33, "lower_mark_eV": -13.7, "upper_mark_eV": -12.5}, "Ni 3d": {"electrons_per_atom": 9.0, "centre_eV": -0.99, "lower_mark_eV": -2.3, "upper_mark_eV": -0.3}, "Au 5d": {"electrons_per_atom": 9.7, "centre_eV": -4.86, "lower_mark_eV": -6.0, "upper_mark_eV": -3.3}, "As 4s": {"electrons_per_atom": 1.8, "centre_eV": -10.65, "lower_mark_eV": -12.2, "upper_mark_eV": -7.0}, "As 4p": {"electrons_per_atom": 4.4, "centre_eV": -2.52, "lower_mark_eV": -5.6, "upper_mark_eV": -0.6}}, "states_at_the_fermi_level_per_eV_per_atom": 0.4, "mean_states_per_eV_per_atom_in_ranges_from_the_fermi_level": {"−1.5 to 0 eV": 1.28, "−0.3 to 0 eV": 0.93, "0 to 0.3 eV": 0.24, "0 to 1.5 eV": 0.32}, "shares_at_the_fermi_level_percent": {"Ni 3d": 51, "As 4p": 28, "Ba 5d": 12, "Au 5d": 3, "As 4s": 1, "the rest": 5}, "states_at_the_fermi_level_per_eV_per_atom_of_its_element": {"Ba 5d": 0.15, "Ni 3d": 1.24, "Au 5d": 0.062, "As 4s": 0.011, "As 4p": 0.34}}, "ground_state": {"method": "r²SCAN+rVV10", "program": "our DFT code", "energy_above_hull_meV_per_atom": 79, "magnetic_order": "none"}, "notes_on_the_results": {"notes": ["Within 1.5 eV of the Fermi level the density of states, per eV and atom and averaged over about 0.1 eV, is highest (3.00) at −1.00 eV. It stays above half of that from −1.18 to −0.73 eV. Within 1.5 eV of the Fermi level it is lowest (0.20) at +0.45 eV."]}, "run_times": {"this_property": ["Our DFT code, r²SCAN+rVV10 single point with density of states, 6 runs (6 atoms, 2,268-point k-mesh for the density of states, spin-polarised): from 51 s (400 k-points) to 2.1 min (1,176 k-points) on 16 vCPUs (AMD EPYC), summing to 9.0 min.", "Of these, the runs added for the analysis of the shells (methods run: r²SCAN+rVV10) used 74 vCPU-minutes.", "Of these, the runs added for the analysis of the Fermi level (methods run: r²SCAN+rVV10) used 70 vCPU-minutes.", "A calculation may also rest on runs that weren't added for it."]}}